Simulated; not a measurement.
{"formula": "La4W3N10", "space_group": "I4/mmm", "property": "electric field gradients and quadrupole couplings", "method": {"name": "r²SCAN", "program": "dft", "known_error": "In our tests on 74 crystals, 83 quadrupole couplings of various elements lay typically 10% from the measured ones, and within 25% four times in five, though small ones can be far off."}, "notes": ["The gradients are for atoms at rest. Vzz is the tensor's principal value of largest size. A coupling is the size of eQVzz/h, for the isotope's tabulated quadrupole moment Q (Stone, IAEA, INDC(NDS)-0833, 2021). A site's number counts its element's sites in the structure's order.", "Spin–orbit coupling is left out, which can move the gradients at and beside W. In our tests it moved some heavy elements' by next to nothing, and Bi's in Bi₂Se₃ by over half.", "We haven't compared a gradient at W1 and W2 with measurement, so the known error doesn't cover it."], "caution": "The crystal's structure or ground state is in some doubt; see the notes after the results.", "structure": {"cell": {"a": 3.993, "c": 28.668}, "sites": [["La", "4e", 0, 0, 0.298], ["La", "4e", 0, 0, 0.4317], ["W", "2a", 0, 0, 0], ["W", "4e", 0, 0, 0.1414], ["N", "4c", 0, 0.5, 0], ["N", "4e", 0, 0, 0.0696], ["N", "4e", 0, 0, 0.2112], ["N", "8g", 0, 0.5, 0.1395]], "relaxed_in": "r²SCAN", "starting_structure": "a calculated one from the Alexandria database"}, "values": {"sites": {"La1": {"Vzz_1e21_V_per_m2": -12.5, "asymmetry": 0.0, "isotope": "139La", "quadrupole_coupling_size_MHz": 62.4, "highest_NQR_line_MHz": 13.4}, "La2": {"Vzz_1e21_V_per_m2": 1.86, "asymmetry": 0.0, "isotope": "139La", "quadrupole_coupling_size_MHz": 9.27, "highest_NQR_line_MHz": 1.99}, "W1": {"Vzz_1e21_V_per_m2": -2.7, "asymmetry": 0.0}, "W2": {"Vzz_1e21_V_per_m2": 2.74, "asymmetry": 0.0}, "N1": {"Vzz_1e21_V_per_m2": -1.73, "asymmetry": 0.5, "Vzz_axis": "at right angles to c (towards a neighbouring W)", "isotope": "14N", "quadrupole_coupling_size_MHz": 0.854, "highest_NQR_line_MHz": 0.746}, "N2": {"Vzz_1e21_V_per_m2": -1.69, "asymmetry": 0.0, "Vzz_axis": "along c (towards a neighbouring W)", "isotope": "14N", "quadrupole_coupling_size_MHz": 0.836, "highest_NQR_line_MHz": 0.627}, "N3": {"Vzz_1e21_V_per_m2": -3.18, "asymmetry": 0.0, "Vzz_axis": "along c (towards a neighbouring W)", "isotope": "14N", "quadrupole_coupling_size_MHz": 1.57, "highest_NQR_line_MHz": 1.18}, "N4": {"Vzz_1e21_V_per_m2": -1.52, "asymmetry": 0.13, "Vzz_axis": "at right angles to c (towards a neighbouring W)", "isotope": "14N", "quadrupole_coupling_size_MHz": 0.75, "highest_NQR_line_MHz": 0.588}}}, "ground_state": {"method": "r²SCAN", "program": "dft", "energy_above_hull_meV_per_atom": 63, "magnetic_order": "none"}, "notes_on_the_results": {"notes": ["By Löwdin's projections, N1's p orbital along the axis of Vzz holds 1.43 electrons, and the two across it 1.37 each on average; N2's p orbital along the axis of Vzz holds 1.44 electrons, and the two across it 1.38 each on average; N3's p orbital along the axis of Vzz holds 1.45 electrons, and the two across it 1.36 each on average. These counts move charge from anions to cations, so they compare only between sites with like neighbours, and to about 0.03 electron. In our tests an imbalance of under 0.2 electron followed the gradient poorly.", "At La1, La2, W1 and W2, a coarser mesh of k-points may change the gradient by up to a quarter, or by 0.04 × 10²¹ V/m² where it is small.", "The remaining notes are on the crystal's structure and ground state.", "The ground state's bands, in r²SCAN, touch or overlap only slightly, and that functional can close a real gap."]}, "run_times": {"this_property": ["r²SCAN single point with electric field gradients (17 atoms, 1,024 k-points): 16 s on 16 vCPUs (AMD EPYC).", "r²SCAN single point with electric field gradients (17 atoms, 400 k-points): 18 s on 4 vCPUs (AMD EPYC).", "r²SCAN single point (17 atoms, 400 k-points): 26 s on 4 vCPUs (AMD EPYC).", "Together these used 7.2 vCPU-minutes."]}}